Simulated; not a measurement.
{"film": "amorphous InGaZnO₄ of low density (4.75 g/cm³)", "defect": "one H in an oxygen vacancy", "method": "Plane-wave PAW DFT in VASP 6.6.1, with the potentials In_d, Ga_d_GW, Zn, O and H, at 450 eV, in a periodic amorphous cell of about 72 metal atoms, made self-consistent at the one k-point (¼, ¼, ¼). Each run begins with a rough one in PBEsol, which in a charged cell gives a BRMIX warning, as it starts from neutral atoms. Every run is a single point at a structure that r²SCAN relaxed in our DFT code, in a cell that a learned potential had quenched. A defect's structure is a minimum from a search about one site. It needn't be the lowest there, nor its charge the stable one. The cell has one defect for about 100 O, and a uniform background cancels any charge. Its O are matched to the perfect film's by the least movement, which also names any vacant site, and a distance from the defect is from the nearest of that site and its H. r²SCAN and LAK are meta-GGAs, and HSE06 is a screened hybrid. A hyperfine coupling, as ESR or ENDOR sees it, is between the cell's one unpaired electron and a nucleus, with the atoms at rest, scalar relativity and no spin–orbit coupling. It has an isotropic (Fermi contact) part and a dipolar one, and its principal values include both. The core's polarisation is included for O, and left out for the metals. The nuclear g-factors are 5.586 for ¹H, −0.758 for ¹⁷O, 1.231 for ¹¹⁵In, 1.344 for ⁶⁹Ga and 0.350 for ⁶⁷Zn, from PySCF's table. An atom's spin is that within its own sphere, so the atoms' spins add up to less than one, and H's small sphere holds only about 37% of a neutral H atom's. The spread is the share of the atoms over which the spin lies, by the participation ratio of their spins' sizes. The pattern's standard deviation is that in field of all the ESR lines together, resolved splittings included, from the couplings of all the cell's In, Ga and H, taken as those isotopes, over all directions, at a g of 2 and in a much greater field. It isn't one line's width, and where one nucleus gives most of it, ESR may see separate lines. In, Ga and Zn count as bonded to O within 2.65, 2.35 and 2.5 Å, and to H within 2.45, 2.2 and 2.25, and H to O within 1.3.", "film's_making": "The film is modelled by 8 cubic, periodic and stoichiometric cells of 168 atoms, with no surface and no hydrogen of their own. A learned potential cooled each from a melt, at 10 K/ps from 1,900 to 700 K, in a swollen box that it then released, which left it less dense, with wider voids. r²SCAN relaxed the cells to zero pressure, though a cube keeps a shear stress of about 1 GPa, and aged them: it put a vacancy (neutral, and +2) or a proton at each O, or a hydride beside each metal atom, relaxed, undid that and relaxed again, and kept any form that was over 0.04 eV lower with no O–O or metal–metal bond. A wider search can still find lower ones. A sputtered or ALD film isn't made so, and its structure may differ.", "known_errors": "Such a form is almost never the stable one, and many sites have none. Of about 2,100, 99% lay over the mean of the two neighbouring charges in HSE06, and a neutral H atom by 1.7 to 3.2 eV. In eight small radicals in r²SCAN, each element's largest principal values were on average within 3% of those of PySCF with all electrons. In another, whose spin lies in a p orbital of O, r²SCAN's isotropic part there was 50% too large, and HSE06's 4%. At a Zn with spin in its d shell, the core's term that is left out can exceed the isotropic coupling. In six defects' cells in r²SCAN, four k-points moved the largest isotropic coupling by at most 3%, though in three the gap closed, so a larger cell, which wasn't tried, might not hold the electron so. LAK's and HSE06's values are at r²SCAN's structure, and would differ at their own. No second code has repeated a film.", "lab_check": "Against the largest principal values at ten nuclei, of interstitial Zn in ZnSe, H in CaF₂, muonium in MgO and the radicals ZnH, GaO and InO, HSE06's median miss was 5%, with eight within 30%, which passes our bars of 15% and three quarters. r²SCAN's was 5%, and LAK's 6%. But the only Ga and In among them, in GaO and InO, were 46 and 68% too small in HSE06, 30 and 44% in r²SCAN, and 10 and 12% in LAK. We found no measured coupling of a vacancy, or in a film.", "series": "Hyperfine couplings: single H atoms in oxygen vacancies in amorphous InGaZnO₄ of low density (4.75 g/cm³)", "cell": {"name": "cell 5, site 161", "atoms_with_no_defect": "In24 Ga24 Zn24 O96", "side_Å": 13.77, "film's_density_g/cm³": 4.75}, "charge": "0", "hydrogen_is": "H on metal", "metals_about_the_vacant_site_in_the_perfect_film": "In2Ga", "atoms_within_4_Å_of_the_defect_or_described_below,_by_their_numbers_in_this_cell,_xyz_in_Å": "the vacant site: -0.15 0.13 -0.02; H 167: 0.00 0.00 0.00; Ga 41: 0.31 -0.24 -1.54; In 5: 0.86 0.07 2.08; O 113: -1.20 -0.23 2.37; O 98: -0.92 0.73 -2.52; O 102: 1.98 0.54 -1.86; O 161: 0.19 -2.03 -2.02; O 109: 2.01 -1.52 1.37; O 139: 1.99 1.64 1.38; In 19: -3.04 -0.04 1.28; O 155: -0.96 -3.01 0.79; Ga 33: -2.36 1.72 -1.88; O 77: -3.35 1.10 -0.45; In 12: 3.19 1.36 -0.34; Zn 49: -0.42 -3.72 -0.98; In 9: 0.94 -3.35 1.70; In 2: -5.09 -2.58 -1.68", "electrons": "one more than O²⁻, OH⁻, H⁻ and H₂ need", "spin's_spread": {"r²SCAN": 0.025, "LAK": 0.025, "HSE06": 0.021}, "atom_with_the_most_spin_in_its_sphere": {"r²SCAN": "In 19", "LAK": "In 19", "HSE06": "In 19"}, "nuclei,_which_are_any_H_and_the_atoms_with_the_most_spin_or_contact_density": [{"nucleus": "¹H of atom 167", "neighbours_(and_how_many_O_each_metal_has)": "Ga at 1.59 Å (3 O), In at 2.25 Å (4 O); nearest O at 2.66 and 2.77 Å", "spin_in_s,_p_and_d": {"r²SCAN": "0.002 0.000 0.000", "LAK": "0.002 0.000 0.000", "HSE06": "0.002 0.000 0.000"}, "isotropic_coupling_MHz": {"r²SCAN": 7.1, "LAK": 6.6, "HSE06": 5.9}, "principal_values_MHz": {"r²SCAN": [5.8, 6.6, 8.9], "LAK": [5.3, 6.1, 8.4], "HSE06": [4.6, 5.4, 7.9]}}, {"nucleus": "¹¹⁵In of atom 19", "neighbours": "O at 2.09, 2.14 and 2.31 Å; nearest metal Ga at 3.15 Å", "from_the_defect_Å": 3.17, "in_the_perfect_film": "O at 2.07, 2.09, 2.10, 2.23 and 2.37 Å; nearest metal Ga at 2.90 Å", "moved_from_there_Å": 1.37, "spin_in_s,_p_and_d": {"r²SCAN": "0.241 0.065 0.002", "LAK": "0.248 0.063 -0.002", "HSE06": "0.281 0.059 0.006"}, "isotropic_coupling_MHz": {"r²SCAN": 7816, "LAK": 7918, "HSE06": 8192}, "principal_values_MHz": {"r²SCAN": [7747, 7751, 7950], "LAK": [7845, 7846, 8063], "HSE06": [8123, 8125, 8329]}}, {"nucleus": "¹⁷O of atom 77", "neighbours_(and_how_many_O_each_metal_has)": "Ga at 1.86 Å (4 O), Zn at 1.95 Å (4 O), In at 2.09 Å (3 O)", "from_the_defect_Å": 3.37, "in_the_perfect_film": "Ga at 1.86 Å (4 O), Zn at 1.94 Å (4 O), In at 2.09 Å (5 O)", "moved_from_there_Å": 0.32, "spin_in_s,_p_and_d": {"r²SCAN": "0.012 0.062 0.000", "LAK": "0.012 0.066 0.000", "HSE06": "0.013 0.062 0.000"}, "isotropic_coupling_MHz": {"r²SCAN": -106, "LAK": -107, "HSE06": -111}, "principal_values_MHz": {"r²SCAN": [-93, -94, -131], "LAK": [-95, -95, -130], "HSE06": [-98, -99, -137]}}, {"nucleus": "¹⁷O of atom 113", "neighbours_(and_how_many_O_each_metal_has)": "Ga at 1.89 Å (4 O), In at 2.10 Å (4 O), In at 2.14 Å (3 O)", "from_the_defect_Å": 2.63, "in_the_perfect_film": "Ga at 1.85 Å (4 O), In at 2.10 Å (5 O), In at 2.15 Å (5 O)", "moved_from_there_Å": 0.1, "spin_in_s,_p_and_d": {"r²SCAN": "0.012 0.058 0.000", "LAK": "0.012 0.064 0.000", "HSE06": "0.013 0.058 0.000"}, "isotropic_coupling_MHz": {"r²SCAN": -109, "LAK": -109, "HSE06": -115}, "principal_values_MHz": {"r²SCAN": [-97, -98, -132], "LAK": [-97, -98, -131], "HSE06": [-103, -103, -139]}}, {"nucleus": "¹¹⁵In of atom 5", "neighbours": "O at 2.05, 2.09, 2.10 and 2.16 Å; H at 2.25 Å; nearest metal Ga at 3.23 Å", "from_the_defect_Å": 2.25, "in_the_perfect_film": "O at 2.06, 2.12, 2.15, 2.17 and 2.22 Å; nearest metal In at 3.27 Å", "moved_from_there_Å": 0.18, "spin_in_s,_p_and_d": {"r²SCAN": "0.010 0.006 0.001", "LAK": "0.010 0.006 0.001", "HSE06": "0.011 0.006 0.001"}, "isotropic_coupling_MHz": {"r²SCAN": 318, "LAK": 267, "HSE06": 296}, "principal_values_MHz": {"r²SCAN": [311, 312, 332], "LAK": [260, 260, 280], "HSE06": [289, 289, 311]}}, {"nucleus": "⁶⁹Ga of atom 33", "neighbours": "O at 1.82, 1.84, 1.86 and 1.86 Å; nearest metal In at 2.95 Å", "from_the_defect_Å": 3.3, "in_the_perfect_film": "O at 1.82, 1.85, 1.86 and 1.87 Å; nearest metal In at 2.95 Å", "moved_from_there_Å": 0.09, "spin_in_s,_p_and_d": {"r²SCAN": "0.004 0.006 0.002", "LAK": "0.004 0.006 0.002", "HSE06": "0.004 0.007 0.002"}, "isotropic_coupling_MHz": {"r²SCAN": 82.5, "LAK": 75.8, "HSE06": 76.4}, "principal_values_MHz": {"r²SCAN": [77.3, 77.8, 92.4], "LAK": [70.5, 70.9, 85.9], "HSE06": [71.2, 71.5, 86.4]}}, {"nucleus": "¹¹⁵In of atom 2", "neighbours": "O at 2.10, 2.11, 2.14, 2.21 and 2.38 Å; nearest metal Zn at 2.75 Å", "from_the_defect_Å": 5.88, "in_the_perfect_film": "O at 2.08, 2.09, 2.16, 2.20 and 2.44 Å; nearest metal Zn at 2.77 Å", "moved_from_there_Å": 0.11, "spin_in_s,_p_and_d": {"r²SCAN": "0.004 0.003 0.001", "LAK": "0.003 0.003 0.001", "HSE06": "0.004 0.003 0.001"}, "isotropic_coupling_MHz": {"r²SCAN": 117, "LAK": 92, "HSE06": 105}, "principal_values_MHz": {"r²SCAN": [113, 114, 124], "LAK": [89, 89, 99], "HSE06": [101, 101, 112]}}], "ESR_pattern's_standard_deviation_mT": {"whole": {"r²SCAN": 802.8, "LAK": 813.0, "HSE06": 841.3}, "without_the_nucleus_that_adds_most": {"r²SCAN": 35.1, "LAK": 29.3, "HSE06": 32.5}}, "run_times": ["r²SCAN single point with spin, and hyperfine couplings, in VASP (168 atoms): 2,130 s on 16 vCPUs (Intel Xeon).", "LAK single point with spin, and hyperfine couplings, in VASP (168 atoms): 2,275 s on 16 vCPUs (AMD EPYC).", "HSE06 single point with spin, and hyperfine couplings, in VASP (168 atoms): 5,600 s on 32 vCPUs (AMD EPYC)."]}